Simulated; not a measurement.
{"formula": "Eu3NbO6", "space_group": "P2_1/c", "property": "orbital make-up of the electronic states", "method": {"name": "r²SCAN, with Löwdin's projections of the states", "program": "our DFT code", "known_error": "In our tests on 61 crystals, our DFT code and VASP agreed within 0.05 eV on a centre and 1 point on a share nine times in ten, but another choice of orbitals often changes a share by 10 to 60% of itself, and typically moves a centre by 0.1 eV, or by 0.3 for an early metal's d and 0.7 for a metal's p."}, "notes": ["Our DFT code projects the states on free atoms' orbitals, made orthogonal by Löwdin's method, and our own script averages over energy, so counts and shares are approximate.", "A shell's centre is the mean energy of the middle 80% of its filled states, over all its element's atoms, and its marks are the means around their 10% and 90% points. Its count includes its share of the bonds, so a formally empty shell has one too.", "What a shell has below the lowest energy that is counted, as in the 2s bands of N, O and F, is left out, so its count can be short.", "Energies are from the valence-band top, and states are counted down to −12 eV. A shell may have gaps between its marks, so its centre is a mean and needn't be a level. Weight in a distant band can pull a mark far out, and the centre too.", "The shares of the highest filled and the lowest empty state are means over any states that are degenerate with them. Those within 0.3 eV can differ, since a flatter band nearby can outweigh that state.", "The rest of the states lies in shells that aren't named, such as most elements' outer s, or in no orbital, as between the atoms. Most metals' empty p shells aren't projected on, so their neighbours' counts and shares take in part of that weight.", "The d shell of Eu is wide enough to take in part of the neighbours' states, so its weight in the filled states can be too high.", "These states are calculated without spin–orbit coupling, which would split Eu 4f.", "The remaining notes are on the crystal's structure and ground state.", "r²SCAN can make the volume of a compound of divalent Eu 5% too small.", "r²SCAN puts europium's filled 4f states too high, so the real gap may be much wider than r²SCAN's.", "r²SCAN can choose the wrong magnetic order, or give one to a crystal that really has none."], "caution": "The crystal's structure or ground state is in some doubt; see the notes after the results.", "values": {"filled_shells": {"Eu 5d": {"electrons_per_atom": 0.9, "centre_eV": -4.94, "lower_mark_eV": -6.4, "upper_mark_eV": -3.3}, "Eu 4f": {"electrons_per_atom": 6.7, "centre_eV": -0.46, "lower_mark_eV": -0.9, "upper_mark_eV": -0.2}, "Nb 4d": {"electrons_per_atom": 2.5, "centre_eV": -6.1, "lower_mark_eV": -6.6, "upper_mark_eV": -4.7}, "O 2p": {"electrons_per_atom": 4.8, "centre_eV": -4.57, "lower_mark_eV": -6.3, "upper_mark_eV": -3.4}}, "shares_within_0.3_eV_of_the_valence_band_top_percent": {"Eu 4f": 96, "O 2p": 2, "Eu 5d": 1, "Nb 4d": 1}, "shares_within_0.3_eV_of_the_conduction_band_bottom_percent": {"Eu 4f": 94, "O 2p": 4, "Nb 4d": 1, "the rest": 1}, "shares_of_the_highest_filled_state_percent": {"Eu 4f": 95, "O 2p": 2, "Eu 5d": 1, "the rest": 1}, "shares_of_the_lowest_empty_state_percent": {"Eu 4f": 94, "O 2p": 4, "Nb 4d": 1}, "other_spins_edge_below_the_valence_band_top_eV": 3.01, "other_spins_edge_above_the_conduction_band_bottom_eV": 1.0, "top_and_bottom_have_opposite_spins": false}, "structure": {"cell": {"a": 5.75, "b": 6.009, "c": 10.078, "beta": 124.76}, "sites": [["Eu", "2a", 0, 0, 0], ["Eu", "4e", 0.2633, 0.0567, 0.7456], ["Nb", "2d", 0.5, 0, 0.5], ["O", "4e", 0.1573, 0.0508, 0.274], ["O", "4e", 0.2732, 0.6786, 0.0546], ["O", "4e", 0.3983, 0.2233, 0.07]], "relaxed_in": "r²SCAN", "starting_structure": "a calculated one from the Materials Project"}, "ground_state": {"method": "r²SCAN", "program": "our DFT code", "energy_above_hull_meV_per_atom": 0, "magnetic_order": "ferromagnetic", "kind_of_order_is_decided_in_this_method": false}, "notes_on_the_results": {"notes": ["The remaining notes are on the crystal's structure and ground state.", "Its Eu has a moment of about 6 μB, which marks it as trivalent, or nearly so. The real trivalent ion has no moment in its ground state, since its orbital moment, which is left out here, cancels its spin. r²SCAN also puts its one empty majority-spin 4f level at or just above the Fermi level, which closes any real gap or makes it far too narrow.", "The magnetic order is undecided, since the lowest states are too close to rank with confidence."]}, "run_times": {"this_property": ["Our DFT code, r²SCAN single point with density of states (20 atoms, 180 k-points, 630-point k-mesh for the density of states, spin-polarised): 9.3 min on 32 vCPUs (AMD EPYC)."]}}